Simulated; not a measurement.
{"formula": "Ba2SrIn2As4", "space_group": "C2/m", "property": "Seebeck coefficient against doping and temperature", "of": {"carriers": "electrons"}, "method": {"name": "Boltzmann equation at a constant relaxation time, on r²SCAN's bands with spin–orbit coupling and without rVV10", "program": "The DFT code and BoltzTraP2 26.3.1", "known_error": "In our tests on 18 doped crystals with gaps under 1 eV in r²SCAN, it missed 76 measured coefficients by 24 μV/K in the median, and nine in ten by under 100."}, "notes": ["BoltzTraP2 interpolated the bands from 406 k-points that symmetry leaves distinct, and misses further points near the edges by about 1 meV.", "The undoped values hang on the gap, and the coefficient above all on the assumption that electrons and holes have the same relaxation time. At 300 K they hold only for a perfect crystal, since a real one's defects can outnumber so few carriers.", "Each mass is that of one parabolic band with as many electrons and the same conductivity or Seebeck coefficient. Those are of the electrons alone, and count the undoped crystal's own among them.", "While one sign of carrier conducts, the coefficient depends on how the relaxation time changes with energy, and not on its length. The second set of values has scattering in proportion to the density of states, which in doped crystals missed measurements by more, nearly always falling short, and sometimes had the wrong sign.", "Doping only moves the Fermi level in the static crystal's bands, which is crude at 10²¹ per cm³. Phonon drag and polarons are left out, and whether the crystal can be so doped or so heated isn't calculated."], "caution": "Some of these results are doubtful; see the notes after them.", "structure": {"cell": {"a": 16.618, "b": 4.342, "c": 7.875, "beta": 109.09}, "sites": [["Ba", "4i", 0.1242, 0, 0.5487], ["Sr", "2a", 0, 0, 0], ["In", "4i", 0.332, 0, 0.0136], ["As", "4i", 0.214, 0, 0.2047], ["As", "4i", 0.4771, 0, 0.2695]], "relaxed_in": "r²SCAN+rVV10", "starting_structure": "a calculated one from the Alexandria database"}, "values": {"net_doping_per_cm3": [1e+18, 1e+19, 1e+20, 1e+21], "seebeck_coefficient_microvolt_per_K": {"300 K": [-415, -234, -108, -13], "600 K": [-398, -350, -178, -30], "900 K": [-166, -296, -217, -49]}, "seebeck_coefficient_with_scattering_by_density_of_states_microvolt_per_K": {"300 K": [-319, -137, -42, -21], "600 K": [-370, -249, -105, -31], "900 K": [-226, -266, -158, -35]}, "seebeck_coefficient_by_axis_microvolt_per_K": {"best conducting": {"300 K": [-422, -241, -116, -13], "600 K": [-513, -363, -187, -28], "900 K": [-380, -377, -226, -45]}, "second": {"300 K": [-392, -207, -70, -25], "600 K": [-61, -293, -126, -53], "900 K": [270, 19, -166, -89]}, "third": {"300 K": [-413, -230, -92, -6], "600 K": [-174, -314, -142, -29], "900 K": [22, -126, -172, -83]}}, "conductivity_over_relaxation_time_1e18_per_ohm_m_s": {"300 K": [0.095, 0.93, 8.0, 52], "600 K": [0.12, 0.8, 7.4, 51], "900 K": [0.65, 1.0, 6.8, 49]}, "conductivity_over_relaxation_time_by_axis_1e18_per_ohm_m_s": {"best conducting": {"300 K": [0.21, 2.1, 19, 150], "600 K": [0.25, 1.9, 18, 140], "900 K": [1.2, 2.3, 17, 130]}, "second": {"300 K": [0.056, 0.52, 3.3, 8.2], "600 K": [0.068, 0.34, 2.5, 8.9], "900 K": [0.54, 0.48, 2.0, 9.8]}, "third": {"300 K": [0.02, 0.19, 1.6, 3.5], "600 K": [0.029, 0.15, 1.3, 3.7], "900 K": [0.17, 0.21, 1.0, 4.3]}}, "undoped_seebeck_coefficient_microvolt_per_K": {"300 K": -322, "600 K": -183, "900 K": -139}, "undoped_seebeck_coefficient_with_scattering_by_density_of_states_microvolt_per_K": {"300 K": -656, "600 K": -300, "900 K": -213}, "undoped_seebeck_coefficient_by_axis_microvolt_per_K": {"best conducting": {"300 K": -834, "600 K": -509, "900 K": -375}, "second": {"300 K": 336, "600 K": 316, "900 K": 291}, "third": {"300 K": 86, "600 K": 64, "900 K": 46}}, "undoped_conductivity_over_relaxation_time_1e18_per_ohm_m_s": {"300 K": 0.00029, "600 K": 0.076, "900 K": 0.63}, "undoped_conductivity_over_relaxation_time_by_axis_1e18_per_ohm_m_s": {"best conducting": {"300 K": 0.00046, "600 K": 0.13, "900 K": 1.2}, "second": {"300 K": 0.00029, "600 K": 0.072, "900 K": 0.56}, "third": {"300 K": 0.00011, "600 K": 0.025, "900 K": 0.17}}, "undoped_carriers_of_each_sign_per_cm3": {"300 K": 2100000000000000.0, "600 K": 6.3e+17, "900 K": 5.9e+18}, "fermi_level_above_the_conduction_band_bottom_eV": {"300 K": [-0.05, 0.02, 0.12, 0.41], "600 K": [-0.17, -0.06, 0.09, 0.41], "900 K": [-0.19, -0.14, 0.04, 0.4]}, "conductivity_mass_in_electron_masses": {"300 K": [0.3, 0.3, 0.35, 0.54], "600 K": [0.35, 0.35, 0.38, 0.55], "900 K": [0.4, 0.4, 0.42, 0.58]}, "seebeck_mass_in_electron_masses": {"300 K": [0.54, 0.59, 0.85, 0.45], "600 K": [0.76, 0.77, 0.85, 0.49], "900 K": [0.8, 0.8, 0.81, 0.55]}, "highest_power_factor_over_relaxation_time_1e10_W_per_m_K2_s": {"300 K": 9.5, "600 K": 24, "900 K": 35}, "doping_at_that_power_factor_per_cm3": {"300 K": 1e+20, "600 K": 2e+20, "900 K": 2e+20}, "seebeck_coefficient_at_that_power_factor_microvolt_per_K": {"300 K": -95, "600 K": -144, "900 K": -165}, "with_a_coefficient_of_at_least_100_microvolt_per_K": {"highest_power_factor_over_relaxation_time_1e10_W_per_m_K2_s": {"300 K": 9.5}, "doping_at_that_power_factor_per_cm3": {"300 K": 1e+20}, "seebeck_coefficient_at_that_power_factor_microvolt_per_K": {"300 K": -101}}, "gap_of_these_bands_eV": 0.46}, "ground_state": {"method": "r²SCAN+rVV10", "program": "dft", "energy_above_hull_meV_per_atom": 14, "magnetic_order": "none"}, "notes_on_the_results": {"notes": ["The undoped crystal's own electrons and holes change the coefficient by 10 μV/K or more up to 10¹⁸ per cm³ at 600 K and up to 10¹⁹ at 900 K, and the second set's often at heavier doping and lower temperature too. Those values hang on the gap, and on giving electrons and holes the same relaxation time. r²SCAN usually makes a gap too narrow. HSE06 gives these bands a gap of 0.73 eV.", "The bands have a gap of 0.46 eV, against a gap of 0.47 eV without spin–orbit coupling.", "Within 0.3 eV of their bottom, the conduction bands have minima at the zone-boundary point k = (1, 0, −0.5) (one valley), at the zone-boundary point k = (1, 0, 0) (one valley, 0.06 eV higher) and at Γ (one valley, 0.28 eV higher). Here k is in the reciprocal axes of the conventional cell. Valleys with a barrier of under 15 meV between them count as one.", "The values without an axis are for grains of all orientations side by side. In so low a symmetry the axes are the conductivity's principal ones, which are found anew at each doping and temperature. It can conduct under 5% as well along the third as it does at best, so the coefficient there is of little use, and a few carriers of the other sign can set it.", "The highest power factor is sought among the dopings of 10¹⁷ to 10²¹ per cm³ that give the coefficient the carriers' own sign, and leave the Fermi level within 0.5 eV of the gap. At 300 K its coefficient is under 100 μV/K in size, so the carriers' own conduction of heat would leave a poor thermoelectric.", "The remaining notes are on the crystal's structure and ground state.", "In r²SCAN+rVV10, a gap as narrow as this crystal's is often half the real one, or less."]}, "run_times": {"this_property": ["r²SCAN single point, 2 runs (9 atoms): 8 s (36 k-points) and 23 s (160 k-points) on 4 vCPUs (AMD EPYC).", "r²SCAN single point with band energies (9 atoms, 96 k-points, bands at 141 k-points): 12 s on 16 vCPUs (AMD EPYC).", "r²SCAN single point with band energies, 2 runs (9 atoms, 96 k-points): 15 s (bands at 15 k-points) and 21 s (bands at 30 k-points) on 4 vCPUs (AMD EPYC).", "r²SCAN+SOC single point with band energies, 3 runs (9 atoms, 80 k-points): from 24 s (bands at 134 k-points) to 71 s (bands at 254 k-points) on 16 vCPUs, summing to 2.2 min.", "BoltzTraP2, band interpolation and Boltzmann transport (9 atoms, 8 bands, 406 irreducible k-points): 5 s on 4 vCPUs (AMD EPYC).", "BoltzTraP2, band interpolation and search for valleys (9 atoms, 8 bands, 406 irreducible k-points): 4 s on 4 vCPUs (AMD EPYC).", "Together these used 44 vCPU-minutes."]}}